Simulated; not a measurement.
{"formula": "BiB4O6(OH)3", "space_group": "P-1", "property": "electric field gradients and quadrupole couplings", "method": {"name": "r²SCAN+rVV10", "program": "dft", "known_error": "In our tests on 74 crystals, 83 quadrupole couplings of various elements lay typically 10% from the measured ones, and within 25% four times in five, though small ones can be far off."}, "notes": ["The gradients are for atoms at rest. Vzz is the tensor's principal value of largest size. A coupling is the size of eQVzz/h, for the isotope's tabulated quadrupole moment Q (Stone, IAEA, INDC(NDS)-0833, 2021, and for Bi arXiv:2503.19488). A site's number counts its element's sites in the structure's order. The gradients are calculated with harder PAW data than usual, which can change the gradients at elements other than Bi by about a tenth.", "Spin–orbit coupling is left out, which can move the gradients at and beside Bi. In our tests it moved some heavy elements' by next to nothing, and Bi's in Bi₂Se₃ by over half.", "Our tests had no ²H. Where water or a CH₃, NH₃ or NH₄ group turns, a measured coupling is an average, and can be far smaller.", "The remaining notes are on the crystal's structure and ground state.", "Without spin–orbit coupling, a wide gap in r²SCAN+rVV10 of an oxide of Bi is typically within about 10% of the measured edge of absorption.", "With spin–orbit coupling a gap in r²SCAN+rVV10 is usually too narrow, so it needn't be nearer the real one than the gap without."], "values": {"sites": {"Bi": {"Vzz_1e21_V_per_m2": -45.2, "asymmetry": 0.32, "Vzz_axis": "at 39° to its shortest bond (to O)", "isotope": "209Bi", "quadrupole_coupling_size_MHz": 461, "highest_NQR_line_MHz": 76.2}, "H1": {"Vzz_1e21_V_per_m2": 3.41, "asymmetry": 0.09, "isotope": "2H", "quadrupole_coupling_size_MHz": 0.236, "highest_NQR_line_MHz": 0.182}, "H2": {"Vzz_1e21_V_per_m2": 2.85, "asymmetry": 0.11, "isotope": "2H", "quadrupole_coupling_size_MHz": 0.197, "highest_NQR_line_MHz": 0.153}, "H3": {"Vzz_1e21_V_per_m2": 3.3, "asymmetry": 0.08, "isotope": "2H", "quadrupole_coupling_size_MHz": 0.228, "highest_NQR_line_MHz": 0.175}, "B1": {"Vzz_1e21_V_per_m2": -0.39, "asymmetry": 0.74, "isotope": "11B", "quadrupole_coupling_size_MHz": 0.383, "highest_NQR_line_MHz": 0.208}, "B2": {"Vzz_1e21_V_per_m2": 2.98, "asymmetry": 0.27, "isotope": "11B", "quadrupole_coupling_size_MHz": 2.92, "highest_NQR_line_MHz": 1.48}, "B3": {"Vzz_1e21_V_per_m2": 3.03, "asymmetry": 0.31, "isotope": "11B", "quadrupole_coupling_size_MHz": 2.98, "highest_NQR_line_MHz": 1.51}, "B4": {"Vzz_1e21_V_per_m2": 2.97, "asymmetry": 0.17, "isotope": "11B", "quadrupole_coupling_size_MHz": 2.91, "highest_NQR_line_MHz": 1.46}, "O1": {"Vzz_1e21_V_per_m2": 8.09, "asymmetry": 0.22, "isotope": "17O", "quadrupole_coupling_size_MHz": 5.01, "highest_NQR_line_MHz": 1.49}, "O2": {"Vzz_1e21_V_per_m2": 8.07, "asymmetry": 0.65, "isotope": "17O", "quadrupole_coupling_size_MHz": 4.99, "highest_NQR_line_MHz": 1.4}, "O3": {"Vzz_1e21_V_per_m2": -9.62, "asymmetry": 0.77, "isotope": "17O", "quadrupole_coupling_size_MHz": 5.95, "highest_NQR_line_MHz": 1.63}, "O4": {"Vzz_1e21_V_per_m2": 9.41, "asymmetry": 0.48, "isotope": "17O", "quadrupole_coupling_size_MHz": 5.83, "highest_NQR_line_MHz": 1.68}, "O5": {"Vzz_1e21_V_per_m2": 7.56, "asymmetry": 0.58, "isotope": "17O", "quadrupole_coupling_size_MHz": 4.68, "highest_NQR_line_MHz": 1.33}, "O6": {"Vzz_1e21_V_per_m2": 7.55, "asymmetry": 0.11, "isotope": "17O", "quadrupole_coupling_size_MHz": 4.67, "highest_NQR_line_MHz": 1.4}, "O7": {"Vzz_1e21_V_per_m2": 6.44, "asymmetry": 0.35, "isotope": "17O", "quadrupole_coupling_size_MHz": 3.99, "highest_NQR_line_MHz": 1.17}, "O8": {"Vzz_1e21_V_per_m2": 8.98, "asymmetry": 0.33, "isotope": "17O", "quadrupole_coupling_size_MHz": 5.56, "highest_NQR_line_MHz": 1.63}, "O9": {"Vzz_1e21_V_per_m2": 9.98, "asymmetry": 0.27, "isotope": "17O", "quadrupole_coupling_size_MHz": 6.18, "highest_NQR_line_MHz": 1.83}}}, "structure": {"cell": {"a": 4.272, "b": 8.506, "c": 10.426, "alpha": 113.29, "beta": 101.49, "gamma": 90.74}, "sites": [["Bi", "2i", 0.1663, 0.3275, 0.0448], ["H", "2i", 0.0519, 0.3569, 0.785], ["H", "2i", 0.0864, 0.9168, 0.3893], ["H", "2i", 0.4646, 0.5587, 0.3979], ["B", "2i", 0.0093, 0.1108, 0.2441], ["B", "2i", 0.114, 0.7862, 0.5122], ["B", "2i", 0.2508, 0.6231, 0.6543], ["B", "2i", 0.4546, 0.95, 0.1356], ["O", "2i", 0.0219, 0.103, 0.3848], ["O", "2i", 0.0854, 0.721, 0.751], ["O", "2i", 0.1199, 0.4395, 0.8852], ["O", "2i", 0.1365, 0.8039, 0.3905], ["O", "2i", 0.2223, 0.031, 0.8656], ["O", "2i", 0.2448, 0.6447, 0.5284], ["O", "2i", 0.3163, 0.7866, 0.0603], ["O", "2i", 0.3196, 0.093, 0.2086], ["O", "2i", 0.4192, 0.4985, 0.6776]], "relaxed_in": "r²SCAN+rVV10", "starting_structure": "a calculated one from the Open Quantum Materials Database"}, "ground_state": {"method": "r²SCAN+rVV10", "program": "dft", "energy_above_hull_meV_per_atom": 15, "magnetic_order": "none"}, "notes_on_the_results": {"notes": ["By Löwdin's projections, Bi's p orbital along the axis of Vzz holds 0.58 electrons, and the two across it 0.45 each on average. These counts move charge from anions to cations, so they compare only between sites with like neighbours, and to about 0.03 electron. In our tests an imbalance of under 0.2 electron followed the gradient poorly."]}, "run_times": {"this_property": ["r²SCAN+rVV10 single point with electric field gradients (34 atoms, 128 k-points, 800 eV cutoff): 43 s on 16 vCPUs (AMD EPYC).", "r²SCAN+rVV10 single point (34 atoms, 128 k-points): 27 s on 16 vCPUs (AMD EPYC).", "Together these used 19 vCPU-minutes."]}}